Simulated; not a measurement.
{"formula": "Mg2CuZn2", "space_group": "Cmc2_1", "property": "electric field gradients and quadrupole couplings", "method": {"name": "r²SCAN", "program": "dft", "known_error": "In our tests on 74 crystals, 83 quadrupole couplings of various elements lay typically 10% from the measured ones, and within 25% four times in five, though small ones can be far off."}, "notes": ["The gradients are for atoms at rest. Vzz is the tensor's principal value of largest size. A coupling is the size of eQVzz/h, for the isotope's tabulated quadrupole moment Q (Stone, IAEA, INDC(NDS)-0833, 2021). A site's number counts its element's sites in the structure's order."], "caution": "Some of these results are doubtful; see the notes after them.", "structure": {"cell": {"a": 4.262, "b": 14.504, "c": 5.268}, "sites": [["Mg", "4a", 0, 0.0711, 0], ["Mg", "4a", 0, 0.2762, 0.2526], ["Cu", "4a", 0, 0.1212, 0.5136], ["Zn", "4a", 0, 0.3549, 0.7687], ["Zn", "4a", 0, 0.4631, 0.1618]], "relaxed_in": "r²SCAN", "starting_structure": "a calculated one from the Alexandria database"}, "values": {"sites": {"Mg1": {"Vzz_1e21_V_per_m2": 0.78, "asymmetry": 0.73, "isotope": "25Mg", "quadrupole_coupling_size_MHz": 3.76, "highest_NQR_line_MHz": 1.04}, "Mg2": {"Vzz_1e21_V_per_m2": -1.6, "asymmetry": 0.33, "isotope": "25Mg", "quadrupole_coupling_size_MHz": 7.7, "highest_NQR_line_MHz": 2.26}, "Cu": {"Vzz_1e21_V_per_m2": 3.35, "asymmetry": 0.45, "Vzz_axis": "at 79° to its shortest bond (to Zn)", "isotope": "63Cu", "quadrupole_coupling_size_MHz": 17.8, "highest_NQR_line_MHz": 9.2}, "Zn1": {"Vzz_1e21_V_per_m2": -3.78, "asymmetry": 0.41, "isotope": "67Zn", "quadrupole_coupling_size_MHz": 11.1, "highest_NQR_line_MHz": 3.24}, "Zn2": {"Vzz_1e21_V_per_m2": 3.53, "asymmetry": 0.62, "isotope": "67Zn", "quadrupole_coupling_size_MHz": 10.4, "highest_NQR_line_MHz": 2.94}}}, "ground_state": {"method": "r²SCAN", "program": "dft", "energy_above_hull_meV_per_atom": 74, "magnetic_order": "none"}, "notes_on_the_results": {"notes": ["By Löwdin's projections, Cu's d orbitals hold 9.84 electrons, and dxy + dx²−y² − (dxz + dyz)/2 − dz² is −0.04, with z along the axis of Vzz. These counts move charge from anions to cations, so they compare only between sites with like neighbours, and to about 0.03 electron. A positive imbalance makes Vzz more positive, but uneven p orbitals, which aren't counted, often outweigh it.", "At Mg1, Mg2, Zn1 and Zn2, a coarser mesh of k-points may change the gradient by up to a quarter, or by 0.04 × 10²¹ V/m² where it is small."]}, "run_times": {"this_property": ["r²SCAN single point with electric field gradients, 2 runs (10 atoms): 28 s (1,200 k-points) and 55 s (2,560 k-points) on 16 vCPUs (AMD EPYC).", "r²SCAN single point (10 atoms, 576 k-points): 68 s on 4 vCPUs (AMD EPYC).", "Together these used 27 vCPU-minutes."]}}